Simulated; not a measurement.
{"formula": "Ba2Cu2ThS5", "space_group": "C2/m", "property": "effective masses", "method": {"name": "r²SCAN without spin–orbit coupling or phonons, as the bare bands' conductivity masses, averaged over each edge's carriers at 300 K", "program": "The DFT code and BoltzTraP2 26.3.1", "known_error": "We have no test on the bands of thorium, whose masses depend strongly on the functional."}, "notes": ["A carrier's mass is the harmonic mean over directions.", "The distance to the next band is the least at one k-point, among the states within 0.1 eV of the edge.", "In reality an actinide's 5f bands are much changed by spin–orbit coupling and by correlation, which are left out, so the figures for any edge that is made of them are only a rough guide.", "Coordinates of k are in the reciprocal axes of the conventional cell.", "The remaining notes are on the crystal's structure and ground state.", "r²SCAN puts Cu's and Ag's filled d levels too high, so such a compound's gap is typically 0.6 to 1.1 eV too narrow, and can close."], "structure": {"cell": {"a": 13.657, "b": 4.128, "c": 9.44, "beta": 115.47}, "sites": [["Ba", "4i", 0.1759, 0, 0.6901], ["Cu", "4i", 0.4471, 0, 0.7014], ["Th", "2a", 0, 0, 0], ["S", "2d", 0, 0.5, 0.5], ["S", "4i", 0.1453, 0, 0.3127], ["S", "4i", 0.3867, 0, 0.0694]], "relaxed_in": "r²SCAN", "starting_structure": "a measured one from the Crystallography Open Database"}, "values": {"electron_mass_mₑ": 0.64, "electron_masses_by_direction_mₑ": {"along b": 0.5, "at 4° from [10−1]": 0.54, "at 22° from the normal to the ab plane": 1.3}, "electron_density_of_states_mass_mₑ": 0.67, "effective_density_of_conduction_states_at_300_K_per_cm3": 1.4e+19, "conduction_bottom_at": "zone-boundary point k = (1, 0, 0)", "distance_to_the_next_conduction_band_eV": 0.8, "hole_mass_mₑ": 1.4, "hole_masses_by_direction_mₑ": {"along b": 0.73, "at 4° from a": 1.5, "at 4° from the normal to the ab plane": 5.7}, "hole_density_of_states_mass_mₑ": 1.7, "effective_density_of_valence_states_at_300_K_per_cm3": 5.6e+19, "valence_top_at": "Γ", "distance_to_the_next_valence_band_eV": 0.01}, "ground_state": {"method": "r²SCAN", "program": "dft", "energy_above_hull_meV_per_atom": 0, "magnetic_order": "none"}, "run_times": {"this_property": ["r²SCAN single point with band energies, 2 runs (10 atoms, 48 k-points): 15 s (bands at 46 k-points) and 19 s (bands at 69 k-points) on 4 vCPUs (AMD EPYC).", "r²SCAN single point with band energies, 4 runs (10 atoms, 48 k-points): from 9 s (bands at 320 k-points) to 13 s (bands at 244 k-points) on 16 vCPUs (AMD EPYC), summing to 44 s.", "BoltzTraP2, band interpolation and Boltzmann transport (10 atoms, 4 bands, 579 irreducible k-points): 31 s on 4 vCPUs (AMD EPYC).", "Together these used 16 vCPU-minutes."]}}